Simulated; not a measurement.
{"formula": "NdNi2Sb2", "space_group": "I4/mmm", "property": "Bader charges", "method": {"name": "r²SCAN, with Bader's analysis of the density", "program": "our DFT code", "known_error": "In our tests on ten compounds of lanthanides with 4f in the core, our DFT code's charge on the lanthanide was 0.03 to 0.08 e higher than VASP's, and no other element's differed by more."}, "notes": ["A Bader charge is not an oxidation state: in a salt it's usually smaller, and in an alloy it also counts how the atoms share the space.", "Our own script averages the atoms' charges, and gives any maximum of the density on a bond between two like atoms of a non-metal or metalloid to those atoms.", "Electrons between the atoms, as in an electride, count as an atom's unless the density has a maximum there.", "The values leave out spin–orbit coupling.", "The remaining notes are on the crystal's structure and ground state.", "A real form can lie above another if it is made at high pressure or temperature. DFT can also misrank two forms, as r²SCAN puts rutile above anatase, and hcp Co above bcc.", "Nd is calculated as trivalent, with its 4f electrons held in the core, so their moment and levels are left out. Its PAW file is pslibrary's, regenerated with an added f projector that was set by agreement with VASP.", "The ground state's values with spin–orbit coupling are our DFT code's without it, plus the changes that VASP finds in r²SCAN, since our DFT code can't add it with our PAW files that hold 4f electrons in the core."], "caution": "The crystal's structure or ground state is in some doubt; see the notes after the results.", "values": {"mean_charges_e": {"Nd": 1.53, "Ni": -0.31, "Sb": -0.45}, "mean_basin_volumes_Å3": {"Nd": 21.2, "Ni": 14.8, "Sb": 24.8}}, "structure": {"cell": {"a": 4.341, "c": 10.64}, "sites": [["Nd", "2a", 0, 0, 0], ["Ni", "4d", 0, 0.5, 0.25], ["Sb", "4e", 0, 0, 0.3637]], "relaxed_in": "r²SCAN", "starting_structure": "a calculated one from the Materials Project"}, "ground_state": {"method": "r²SCAN", "program": "our DFT code", "energy_above_hull_meV_per_atom": 43, "magnetic_order_without_4f_moments": "none"}, "notes_on_the_results": {"notes": ["The remaining notes are on the crystal's structure and ground state.", "The crystal lies 43 meV per atom above another structure of this formula, one from the Materials Project in space group P4/nmm."]}, "run_times": {"this_property": ["Our DFT code, r²SCAN single point with Bader charges (5 atoms, 864 k-points): 19 s on 4 vCPUs (AMD EPYC)."]}}